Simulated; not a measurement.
{"formula": "Ba2TaWO6", "space_group": "Fm-3m", "property": "effective masses", "method": {"name": "r²SCAN+U without spin–orbit coupling or phonons, as the bare bands' conductivity masses, averaged over each edge's carriers at 300 K", "program": "The DFT code and BoltzTraP2 26.3.1", "known_error": "We have no test on magnets, whose masses depend strongly on the functional and the U."}, "notes": ["The distance to the next band is the least at one k-point, among the states within 0.1 eV of the edge.", "The masses are averaged over magnetic domains.", "Spin–orbit coupling on its heavy atoms can change the masses markedly.", "The moments are held in their order, which a real crystal may have lost at 300 K. Another order, even of nearly the same energy, can halve or double a heavy mass.", "These masses can depend strongly on the U, and with the same U two codes differed by a quarter in one of our tests. Real carriers in such a crystal may hop as small polarons, which are left out.", "The remaining notes are on the crystal's structure and ground state.", "The gap in r²SCAN+U may be too narrow, but a U on Mo or W can also open a gap in a crystal that is really a metal.", "The magnetic orders were compared without spin–orbit coupling, which is strong on W, and can change which is lowest.", "r²SCAN+U can choose the wrong magnetic order, or give one to a crystal that really has none."], "caution": "The crystal's structure or ground state is in some doubt; see the notes after the results.", "values": {"electron_mass_mₑ": 0.64, "electron_density_of_states_mass_mₑ": 1.4, "effective_density_of_conduction_states_at_300_K_per_cm3": 4.4e+19, "distance_to_the_next_conduction_band_of_its_spin_eV": 0.84, "hole_mass_mₑ": 1.5, "hole_density_of_states_mass_mₑ": 3.0, "effective_density_of_valence_states_at_300_K_per_cm3": 1.3e+20, "distance_to_the_next_valence_band_of_its_spin_eV": 0.46}, "structure": {"cell": {"a": 8.229}, "sites": [["Ba", "8c", 0.25, 0.25, 0.25], ["Ta", "4a", 0, 0, 0], ["W", "4b", 0.5, 0.5, 0.5], ["O", "24e", 0.2424, 0, 0]], "relaxed_in": "r²SCAN+U (U = 3 eV on W)", "starting_structure": "a calculated one from the Alexandria database"}, "ground_state": {"method": "r²SCAN+U", "program": "dft", "energy_above_hull_meV_per_atom": 33, "magnetic_order": "antiferromagnetic"}, "notes_on_the_results": {"notes": ["The magnetic cell is twice as large as the crystal's primitive cell. That folds the bands, so the next band can be the same one, brought from another wavevector.", "The remaining notes are on the crystal's structure and ground state.", "The lowest calculated mixture of competing phases rests on the fitted energy of W, with which that metal's compounds are usually off by 0.1 eV for each of its atoms, and seldom by over 0.3. Alloys and other metal-rich compounds of W are left out in r²SCAN+U, and one of them might lower the mixture."]}, "run_times": {"this_property": ["r²SCAN+U single point with band energies, 6 runs (20 atoms, 150 k-points, spin-polarised): from 10 s (bands at 1 k-point) to 67 s (bands at 320 k-points) on 16 vCPUs (AMD EPYC), summing to 3.5 min.", "BoltzTraP2, band interpolation and Boltzmann transport (20 atoms, 6 bands, 403 irreducible k-points): 6 s on 4 vCPUs (AMD EPYC).", "Together these used 56 vCPU-minutes."]}}